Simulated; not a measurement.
{"formula": "Ce3Sn5", "space_group": "Cmcm", "property": "plasma frequency and Fermi velocity", "method": {"name": "r²SCAN", "program": "The DFT code and BoltzTraP2 26.3.1", "known_error": "In our tests on 28 metals, its plasma frequencies missed the measured ones by 13% in the median and were mostly too high, most of all in the magnets Fe and FeSn, at 1.7 and 2.6 times the measured."}, "notes": ["BoltzTraP2 interpolated the bands from 2543 irreducible k-points. The sums over the Fermi surface are at 300 K, without spin–orbit coupling. The plasma frequency is Drude's, unscreened. All electrons are taken to have one mean free path λ, which isn't calculated. Correlations that make electrons heavier are left out.", "These are the figures of the magnetic order that is given, and can change much with that order.", "Where Ce's 4f states lie at the Fermi level, their correlation can make the real velocity and plasma frequency far lower.", "The remaining notes are on the crystal's structure and ground state.", "r²SCAN leaves the 4f electron of trivalent Ce at the Fermi level, which can make an insulator a metal. A partly filled 4f shell has several states in r²SCAN, and a calculation can end in one that is up to 0.1 eV per atom above the lowest.", "r²SCAN can give a metal moments that are too large, or that the real one lacks, and can choose the wrong order."], "caution": "The crystal's structure or ground state is in some doubt; see the notes after the results.", "structure": {"cell": {"a": 10.355, "b": 8.305, "c": 10.537}, "sites": [["Ce", "4c", 0, 0.1357, 0.25], ["Ce", "8e", 0.2971, 0, 0], ["Sn", "4c", 0, 0.5249, 0.25], ["Sn", "8f", 0, 0.1821, 0.5476], ["Sn", "8g", 0.21, 0.7833, 0.25]], "relaxed_in": "r²SCAN", "starting_structure": "a calculated one from the Materials Project"}, "values": {"plasma_frequency_eV": 2.06, "rms_fermi_velocity_1e5_m_per_s": 2.33, "resistivity_times_mean_free_path_1e-16_ohm_m2": 30.2, "lowest_plasma_frequency_eV": 1.89, "highest_plasma_frequency_eV": 2.26, "resistivity_times_mean_free_path_along_best_axis_1e-16_ohm_m2": 26.6, "resistivity_times_mean_free_path_along_worst_axis_1e-16_ohm_m2": 34.5, "spin_polarisation_of_current_percent": -20}, "ground_state": {"method": "r²SCAN", "program": "dft", "energy_above_hull_meV_per_atom": 6, "magnetic_order": "ferromagnetic", "kind_of_order_is_decided_in_this_method": false}, "notes_on_the_results": {"notes": ["The plasma frequency is 2.26 eV along c, 2.00 along a and 1.89 along b, with a root mean square of 2.06.", "The resistivity times λ is 26.6 × 10⁻¹⁶ Ω m² along c, 30.5 along a and 34.5 along b, with a harmonic mean of 30.2.", "The mean plasma frequency is 1.30 eV for the majority spin and 1.59 eV for the minority spin, which add in squares. In these sums the two spins have 0.55 and 0.30 states per eV and atom, with root-mean-square velocities of 1.82 and 3.04 × 10⁵ m/s. With one relaxation time, the current's spin polarisation is 20%, in favour of the minority spin.", "The remaining notes are on the crystal's structure and ground state.", "The magnetic order is undecided, since the lowest states are too close to rank with confidence."]}, "run_times": {"this_property": ["r²SCAN single point with band energies, 14 runs (16 atoms, 192 k-points, spin-polarised): from 4.5 min (bands at 57 k-points) to 8.6 min (bands at 336 k-points) on 16 vCPUs (AMD EPYC), summing to 95 min.", "BoltzTraP2, band interpolation and Boltzmann transport, 5 runs (16 atoms): from 5 s (27 bands, 57 irreducible k-points) to 45 s (29 bands, 2,543 irreducible k-points) on 4 vCPUs (AMD EPYC), summing to 75 s.", "Together these used 25 vCPU-hours."]}}